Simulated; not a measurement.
{"formula": "Na3Y3NpTe8", "space_group": "R-3m", "property": "band gap", "method": {"name": "HSE06, without phonons or spin–orbit coupling", "program": "dft", "known_error": "We have no test on such magnets, and in our tests on four magnetic dioxides of actinides HSE06 missed the measured gap by 0.3 eV on average."}, "notes": ["The least direct gap is taken within one spin.", "HSE06 with spin–orbit coupling isn't set up here for magnets.", "Spin–orbit coupling, which is left out, splits a partly filled f shell, and may change this gap markedly.", "Coordinates of k are in the reciprocal axes of the conventional cell.", "The remaining notes are on the crystal's structure and ground state.", "A partly filled 5f shell has several states in r²SCAN, and a calculation can end in one that is up to 0.1 eV per atom above the lowest, with another gap and another ranking of the magnetic orders.", "The ground state's moments on neptunium are the spins alone, without the orbital moments that spin–orbit coupling brings. The real moments on neptunium, and their order, may be quite different, or they may vanish.", "r²SCAN+rVV10 can choose the wrong magnetic order, or give one to a crystal that really has none."], "caution": "The crystal's structure or ground state is in some doubt; see the notes after the results.", "structure": {"cell": {"a": 8.777, "c": 22.244}, "sites": [["Na", "9d", 0.5, 0, 0.5], ["Y", "9e", 0.5, 0, 0], ["Np", "3a", 0, 0, 0], ["Te", "6c", 0, 0, 0.2544], ["Te", "18h", 0.1667, 0.8333, 0.0783]], "relaxed_in": "r²SCAN+rVV10", "starting_structure": "a calculated one from the Alexandria database"}, "values": {"band_gap_eV": 1.3, "gap_type": "between opposite spins", "valence_top_at": "Γ", "conduction_bottom_at": "zone-boundary point k = (0, 0, 1.5)", "least_direct_gap_eV": 1.56, "least_direct_gap_at": "zone-boundary point k = (0, 0, 1.5)", "band_gap_with_spin_orbit_eV": null}, "ground_state": {"method": "r²SCAN+rVV10", "program": "dft", "energy_above_hull_meV_per_atom": 41, "band_gap_eV": 0.79, "band_gap_with_spin_orbit_eV": 0.54, "magnetic_order": "ferromagnetic", "kind_of_order_is_decided_in_this_method": false}, "notes_on_the_results": {"notes": ["The valence top is in the minority spin, and the conduction bottom in the other.", "The remaining notes are on the crystal's structure and ground state.", "The magnetic order is undecided, since the states that were compared may fill their orbitals differently."]}, "run_times": {"this_property": ["HSE06 single point with band energies, 2 runs (15 atoms, 16 k-points, bands at 3 k-points, spin-polarised): 4.9 to 5.7 min each on 16 vCPUs (Intel Xeon).", "PBEsol+U single point, 2 runs (15 atoms, 9 k-points, spin-polarised): 13 s to 1.8 min each on 4 vCPUs (Intel Xeon).", "PBEsol+U search for the lowest filling of the orbitals (15 atoms, 9 k-points, spin-polarised, light settings): 18 s on 4 vCPUs (Intel Xeon).", "Together these used 3.0 vCPU-hours."]}}